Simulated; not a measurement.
{"material": "amorphous SiO₂/largely crystalline HfO₂ with an oxide layer of Ge, at 3.6×10¹⁴ cations/cm²", "family": "thinner and thicker dipole layers between amorphous silica and largely crystalline hafnia", "design": {"dopant": "Ge", "codopant": null, "share": 50, "cations": 4}, "added_cations_1e14_per_cm2": {"Ge": 3.63}, "method": "Learned potentials made this structure. NEP89 quenched the two films, and PET-MAD relaxed them, and then, with every mass set to 25 u, melted the middle of the stack at 5000 K, held it at 3200 K for 4.5 ps, cooled it to 1400 K in 9 ps and then to 100 K, and relaxed it. r²SCAN at 500 eV (PAW, Γ point, dipole correction) then relaxed it for up to 12 steps, towards 0.12 eV/Å. Atoms tagged 0 stayed where the potentials put them, and those tagged 2 moved as one body. The undoped stacks' and crystalline oxides' values were calculated beforehand in the DFT code, with the same PAW files. A threshold shift is the vacuum step of a blank, which is the same stack with a layer of HfO₂, less this stack's. The blank's layer has as many cations as this one. What HSE06 adds to the blank is taken from a blank with eight. No cell was tested for whether bonds still join the silica to the hafnia.", "check_against_measurements": "At this dose the method failed its check. With La, Al and Y, mean shifts from the blank were 0.165 V off, where predicting no shift gives 0.166, though the three came out in the measured order. From the stack with no layer, which wasn't the check's zero, they were 0.05 V off. The measured values were interpolated or scaled from other doses, and the other elements and quantities are unchecked at this one. No measured shift was compared for Ge.", "limits": "There is no silicon channel, gate metal or fixed charge, and the layer was put at the interface by hand. The potentials have no explicit long-range electrostatics. PET-MAD's energies favour large dipoles more than r²SCAN's do, so it probably exaggerates differences between layers. The slab's free faces can set its gap. The melt's height is fixed by an assumed volume for each oxide, which the added thickness mostly repeats.", "note": "This is one small glass. Its step scatters from glass to glass by 0.6 to 1.2 V, depending on the layer, so only the mean of many is a prediction. A state's shares are as the DFT code divides it among the atoms, and another division would give other shares.", "zero_of_the_shifts": "The blank only adds HfO₂ to HfO₂, which should shift nothing, yet its vacuum step lies 0.21 ± 0.05 V from that of the stack with no layer, for an unknown cause. So the zero of these shifts is unsure by about that much, and those from the blank were mostly more negative than the measured ones.", "threshold_shift_of_all_cells_V": {"mean": 0.013, "standard_error": 0.075, "cells": 125, "mean_from_the_stack_with_no_layer": 0.232}, "r2SCAN": {"vacuum_step_hafnia_less_silica_eV": -0.477, "slab_gap_eV": 4.07, "highest_filled_state_shares": {"O": 0.95, "Si": 0.0, "Hf": 0.05, "Ge": 0.0}, "lowest_empty_state_shares": {"O": 0.51, "Si": 0.02, "Hf": 0.44, "Ge": 0.03}, "threshold_shift_V": -0.208, "largest_force_left_eV_per_angstrom": 0.095, "dopants": {"Ge": {"effective_coordination_number": 3.96, "oxygen_bond_angstrom": 1.751, "share_of_its_oxygens_on_Si": 0.5, "share_of_its_oxygens_on_Hf": 0.5}}, "Si_O_Si_bridges": 42, "oxygens_on_one_Si": 12, "O_O_bonds": 0}, "structure_from_the_learned_potentials": {"cell_angstrom": [10.5, 10.5, 28.0], "elements": "O O O Si O Si Si Si O O O O O O Si O Si Si O O O O O O Si O Si O O Si Si Si O Si O O O Si Si O O O O O O O O Si O O O Si O Si O O O O O O Si O Si O Si O Si O Si O Si O O O O O O O Hf O O O O O O Hf Hf Hf O Hf O Hf O O Hf O O O O O O O O O O Hf O O Hf O O O O Hf O Hf Hf O O O O Hf O Hf O O Hf O O O Hf Hf O O Hf Hf Hf Hf O Hf Hf O O Hf Ge O Ge O O O Ge Ge O O O O", "tags": "101000111111111001111000110001010101111100111011101011100000001001110000112112112122122211111222121211211222112211112222212112211111212222212221111111111111", "positions_angstrom": [[4.614, 4.092, 13.347], [4.009, 0.845, 5.865], [1.212, 1.391, 12.216], [4.506, 9.771, 5.98], [3.148, 3.468, 6.333], [2.521, 4.906, 6.929], [2.792, 5.027, 9.795], [9.095, 2.968, 9.413], [5.256, 9.953, 13.599], [9.311, 6.264, 11.416], [9.06, 2.095, 12.709], [1.405, 6.495, 12.254], [1.246, 5.528, 10.002], [7.566, 8.353, 11.889], [5.968, 9.921, 15.069], [4.399, 2.02, 8.226], [7.486, 9.611, 6.172], [3.878, 2.255, 9.782], [3.785, 1.689, 12.818], [3.176, 0.921, 10.403], [7.706, 0.412, 11.482], [7.993, 0.663, 6.03], [10.472, 0.589, 6.415], [8.596, 8.468, 5.758], [4.934, 2.762, 12.461], [6.609, 6.132, 10.955], [9.773, 7.464, 6.313], [3.448, 8.718, 5.269], [9.188, 4.302, 8.443], [2.718, 0.777, 11.97], [3.411, 1.947, 6.928], [7.782, 6.728, 11.938], [0.634, 7.739, 5.424], [0.064, 2.551, 12.161], [2.069, 1.305, 7.586], [2.215, 5.373, 14.501], [0.478, 7.994, 10.331], [7.509, 9.507, 10.76], [0.404, 6.531, 11.003], [7.804, 2.878, 10.431], [2.666, 6.396, 6.221], [0.243, 10.16, 8.81], [8.688, 9.071, 9.773], [2.761, 3.421, 10.027], [0.401, 3.724, 13.246], [9.349, 5.873, 6.241], [6.143, 9.782, 9.915], [1.352, 6.57, 13.848], [2.837, 9.736, 12.438], [8.902, 1.745, 8.309], [5.058, 2.747, 10.83], [9.834, 4.478, 6.954], [3.991, 5.793, 10.571], [7.726, 1.964, 11.766], [10.309, 2.883, 10.549], [1.863, 9.152, 7.109], [10.144, 7.732, 7.89], [6.03, 9.548, 5.399], [9.42, 3.087, 6.149], [0.948, 4.583, 7.103], [9.185, 1.55, 6.709], [3.348, 5.159, 8.286], [5.234, 6.841, 10.423], [7.209, 9.273, 7.735], [2.166, 7.961, 5.995], [6.534, 2.382, 12.86], [10.126, 8.725, 9.182], [7.363, 6.306, 13.435], [1.078, 0.036, 7.471], [4.611, 9.432, 7.578], [5.838, 8.989, 8.533], [5.655, 7.423, 8.921], [2.743, 5.235, 18.078], [4.132, 2.598, 17.978], [1.782, 4.292, 22.678], [4.951, 10.469, 16.28], [7.285, 9.536, 17.638], [4.221, 0.782, 22.728], [3.256, 1.221, 16.729], [5.706, 4.538, 19.009], [1.817, 2.545, 20.722], [9.796, 9.46, 15.527], [1.781, 0.792, 22.675], [7.034, 7.786, 22.679], [3.377, 0.026, 18.425], [5.659, 4.286, 21.205], [0.41, 4.288, 21.203], [8.327, 6.035, 22.303], [9.225, 6.628, 18.008], [6.577, 2.62, 18.429], [0.103, 10.192, 18.229], [0.605, 6.15, 17.939], [3.15, 2.735, 15.369], [4.224, 4.284, 22.729], [5.658, 0.784, 21.206], [9.472, 0.787, 22.731], [4.409, 7.285, 13.815], [1.819, 9.536, 20.721], [2.002, 10.14, 16.218], [9.474, 4.286, 22.729], [10.332, 6.258, 14.348], [0.896, 7.655, 19.2], [9.79, 2.539, 20.913], [4.523, 5.354, 15.832], [8.475, 1.593, 18.337], [8.325, 9.534, 22.304], [9.795, 9.54, 20.915], [4.542, 2.534, 20.915], [8.94, 10.43, 17.118], [0.49, 4.256, 19.027], [7.069, 6.037, 20.72], [9.793, 6.037, 20.91], [6.448, 6.217, 16.921], [6.004, 6.588, 14.853], [5.864, 7.541, 19.06], [9.866, 2.971, 17.737], [8.324, 2.536, 22.306], [4.544, 9.533, 20.913], [7.07, 9.531, 20.722], [7.033, 4.288, 22.676], [1.783, 7.785, 22.672], [7.738, 2.291, 14.983], [1.82, 6.033, 20.717], [7.505, 5.981, 18.604], [1.216, 7.705, 16.773], [4.544, 6.034, 20.913], [0.408, 0.79, 21.206], [5.822, 0.828, 19.098], [7.305, 0.316, 15.02], [0.041, 4.453, 16.378], [1.858, 9.202, 18.304], [2.551, 3.368, 18.84], [9.475, 7.785, 22.725], [6.305, 8.395, 15.418], [0.411, 7.786, 21.201], [5.662, 7.784, 21.206], [3.075, 6.034, 22.301], [3.074, 2.536, 22.304], [4.224, 7.784, 22.729], [4.541, 6.187, 17.869], [3.075, 9.533, 22.303], [7.067, 2.535, 20.723], [7.031, 0.785, 22.676], [5.4, 9.512, 18.256], [3.558, 4.302, 14.8], [6.547, 2.672, 16.442], [10.071, 4.553, 14.654], [8.414, 4.124, 14.613], [8.22, 4.09, 18.322], [3.76, 8.015, 17.818], [4.244, 8.721, 12.835], [0.912, 8.933, 15.524], [9.386, 1.852, 16.023], [1.664, 8.121, 14.184], [4.736, 8.129, 11.271], [1.48, 2.217, 17.692]]}, "structure_after_r2SCAN": {"cell_angstrom": [10.5, 10.5, 28.0], "elements": "O O O Si O Si Si Si O O O O O O Si O Si Si O O O O O O Si O Si O O Si Si Si O Si O O O Si Si O O O O O O O O Si O O O Si O Si O O O O O O Si O Si O Si O Si O Si O Si O O O O O O O Hf O O O O O O Hf Hf Hf O Hf O Hf O O Hf O O O O O O O O O O Hf O O Hf O O O O Hf O Hf Hf O O O O Hf O Hf O O Hf O O O Hf Hf O O Hf Hf Hf Hf O Hf Hf O O Hf Ge O Ge O O O Ge Ge O O O O", "tags": "101000111111111001111000110001010101111100111011101011100000001001110000112112112122122211111222121211211222112211112222212112211111212222212221111111111111", "positions_angstrom": [[4.833, 4.067, 13.261], [4.009, 0.845, 5.865], [1.344, 1.332, 12.155], [4.506, 9.771, 5.98], [3.148, 3.468, 6.333], [2.521, 4.906, 6.929], [2.823, 4.992, 9.794], [9.147, 2.959, 9.399], [5.48, 9.883, 13.51], [9.372, 6.22, 11.272], [9.209, 2.026, 12.654], [1.484, 6.384, 12.14], [1.27, 5.489, 9.898], [7.593, 8.272, 11.851], [6.299, 9.802, 14.924], [4.399, 2.02, 8.226], [7.486, 9.611, 6.172], [3.944, 2.235, 9.788], [3.931, 1.671, 12.773], [3.291, 0.874, 10.385], [7.846, 0.344, 11.439], [7.993, 0.663, 6.03], [10.472, 0.589, 6.415], [8.596, 8.468, 5.758], [5.1, 2.716, 12.403], [6.654, 6.076, 10.873], [9.773, 7.464, 6.313], [3.448, 8.718, 5.269], [9.188, 4.302, 8.443], [2.861, 0.738, 11.959], [3.411, 1.947, 6.928], [7.857, 6.65, 11.827], [0.634, 7.739, 5.424], [0.206, 2.49, 12.078], [2.069, 1.305, 7.586], [2.442, 5.252, 14.335], [0.558, 7.984, 10.3], [7.543, 9.447, 10.744], [0.463, 6.493, 10.916], [7.892, 2.862, 10.442], [2.666, 6.396, 6.221], [0.243, 10.16, 8.81], [8.701, 8.984, 9.745], [2.82, 3.391, 10.054], [0.555, 3.68, 13.124], [9.349, 5.873, 6.241], [6.17, 9.768, 9.92], [1.556, 6.454, 13.732], [2.998, 9.723, 12.472], [8.902, 1.745, 8.309], [5.171, 2.718, 10.771], [9.834, 4.478, 6.954], [4.029, 5.746, 10.563], [7.858, 1.891, 11.731], [10.404, 2.823, 10.474], [1.863, 9.152, 7.109], [10.144, 7.732, 7.89], [6.03, 9.548, 5.399], [9.42, 3.087, 6.149], [0.948, 4.583, 7.103], [9.185, 1.55, 6.709], [3.348, 5.159, 8.286], [5.265, 6.798, 10.406], [7.209, 9.273, 7.735], [2.166, 7.961, 5.995], [6.675, 2.296, 12.81], [10.158, 8.71, 9.184], [7.559, 6.139, 13.312], [1.078, 0.036, 7.471], [4.611, 9.432, 7.578], [5.838, 8.989, 8.533], [5.655, 7.423, 8.921], [3.101, 5.082, 17.929], [4.5, 2.445, 17.849], [2.214, 4.127, 22.521], [5.324, 10.341, 16.161], [7.643, 9.383, 17.461], [4.653, 0.618, 22.571], [3.63, 1.083, 16.589], [6.095, 4.382, 18.862], [2.249, 2.38, 20.564], [10.152, 9.353, 15.344], [2.213, 0.627, 22.517], [7.466, 7.621, 22.522], [3.739, -0.109, 18.273], [6.09, 4.121, 21.048], [0.842, 4.123, 21.045], [8.759, 5.87, 22.145], [9.599, 6.456, 17.845], [6.96, 2.459, 18.297], [0.48, 10.014, 18.032], [0.989, 6.0, 17.791], [3.444, 2.657, 15.291], [4.656, 4.12, 22.572], [6.09, 0.619, 21.048], [9.903, 0.623, 22.573], [4.638, 7.225, 13.792], [2.251, 9.371, 20.563], [2.404, 9.991, 16.035], [9.906, 4.122, 22.571], [10.559, 6.182, 14.309], [1.293, 7.493, 19.038], [10.222, 2.374, 20.755], [4.77, 5.27, 15.739], [8.857, 1.42, 18.2], [8.757, 9.37, 22.147], [10.227, 9.375, 20.758], [4.974, 2.37, 20.758], [9.303, 10.281, 16.966], [0.865, 4.102, 18.878], [7.5, 5.872, 20.562], [10.225, 5.872, 20.752], [6.78, 6.066, 16.77], [6.26, 6.472, 14.757], [6.258, 7.382, 18.91], [10.239, 2.811, 17.612], [8.756, 2.372, 22.148], [4.975, 9.369, 20.755], [7.502, 9.366, 20.564], [7.465, 4.124, 22.518], [2.215, 7.62, 22.515], [8.066, 2.154, 14.873], [2.251, 5.868, 20.559], [7.879, 5.824, 18.433], [1.572, 7.563, 16.605], [4.976, 5.869, 20.755], [0.839, 0.625, 21.048], [6.214, 0.664, 18.949], [7.637, 0.185, 14.82], [0.386, 4.286, 16.244], [2.25, 9.044, 18.143], [2.921, 3.214, 18.687], [9.907, 7.62, 22.568], [6.66, 8.276, 15.244], [0.842, 7.621, 21.043], [6.094, 7.619, 21.048], [3.506, 5.869, 22.144], [3.505, 2.371, 22.146], [4.655, 7.619, 22.572], [4.896, 6.037, 17.77], [3.507, 9.368, 22.146], [7.499, 2.37, 20.565], [7.462, 0.62, 22.518], [5.779, 9.368, 18.114], [3.793, 4.229, 14.72], [6.861, 2.468, 16.324], [10.288, 4.476, 14.577], [8.632, 4.05, 14.596], [8.585, 3.925, 18.158], [4.131, 7.869, 17.685], [4.387, 8.667, 12.845], [1.262, 8.818, 15.384], [9.71, 1.71, 15.884], [1.956, 7.987, 14.024], [4.769, 8.079, 11.252], [1.847, 2.05, 17.562]]}, "run_times": ["melt and quench of 2 cells with the learned potential PET-MAD, 64 runs (156 atoms): 2,518 to 5,607 s each on 4 vCPUs (AMD EPYC, Intel Xeon).", "r²SCAN relaxation, 128 runs (156 atoms): 89 to 1,239 s each on 16 vCPUs (AMD EPYC, Intel Xeon).", "HSE06 single point, 3 runs (156 atoms): 444 to 1,556 s each on 16 vCPUs (AMD EPYC, Intel Xeon)."]}